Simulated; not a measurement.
{"formula": "Rb2Hg2Te2S", "space_group": "C2/m", "property": "orbital make-up of the electronic states", "method": {"name": "r²SCAN+rVV10, with Löwdin's projections of the states", "program": "our DFT code", "known_error": "In our tests on 61 crystals, our DFT code and VASP agreed within 0.05 eV on a centre and 1 point on a share nine times in ten, but another choice of orbitals often changes a share by 10 to 60% of itself, and typically moves a centre by 0.1 eV, or by 0.3 for an early metal's d and 0.7 for a metal's p."}, "notes": ["Our DFT code projects the states on free atoms' orbitals, made orthogonal by Löwdin's method, and our own script averages over energy, so counts and shares are approximate.", "A shell's centre is the mean energy of the middle 80% of its filled states, over all its element's atoms, and its marks are the means around their 10% and 90% points. Its count includes its share of the bonds, so a formally empty shell has one too.", "Energies are from the valence-band top, and states are counted down to −17 eV. A shell may have gaps between its marks, so its centre is a mean and needn't be a level. Weight in a distant band can pull a mark far out, and the centre too.", "The shares of the highest filled and the lowest empty state are means over any states that are degenerate with them. Those within 0.3 eV can differ, since a flatter band nearby can outweigh that state.", "These states are calculated without spin–orbit coupling, which would split Hg 5d, Rb 4p and Te 5p.", "The remaining notes are on the crystal's structure and ground state.", "Without spin–orbit coupling, a narrow gap in r²SCAN+rVV10 of a compound of Sb, Te, Hg or Tl can be too wide as well as too narrow."], "caution": "Some of these results are doubtful; see the notes after them.", "values": {"filled_shells": {"Rb 4p": {"electrons_per_atom": 6.0, "centre_eV": -10.77, "lower_mark_eV": -11.1, "upper_mark_eV": -10.5}, "Hg 5d": {"electrons_per_atom": 10.0, "centre_eV": -6.66, "lower_mark_eV": -7.1, "upper_mark_eV": -6.0}, "Te 5s": {"electrons_per_atom": 1.9, "centre_eV": -10.64, "lower_mark_eV": -11.2, "upper_mark_eV": -7.3}, "Te 5p": {"electrons_per_atom": 5.0, "centre_eV": -1.71, "lower_mark_eV": -4.9, "upper_mark_eV": -0.5}, "S 3p": {"electrons_per_atom": 5.3, "centre_eV": -1.4, "lower_mark_eV": -5.0, "upper_mark_eV": -0.4}}, "shares_within_0.3_eV_of_the_valence_band_top_percent": {"Te 5p": 56, "S 3p": 35, "Hg 5d": 7, "the rest": 3}, "shares_within_0.3_eV_of_the_conduction_band_bottom_percent": {"Te 5p": 37, "Te 5s": 4, "S 3p": 1, "Hg 5d": 1, "the rest": 56}, "shares_of_the_highest_filled_state_percent": {"Te 5p": 57, "S 3p": 34, "Hg 5d": 7, "the rest": 1}, "shares_of_the_lowest_empty_state_percent": {"Te 5p": 36, "Te 5s": 5, "Hg 5d": 1, "the rest": 58}}, "structure": {"cell": {"a": 14.62, "b": 4.614, "c": 8.558, "beta": 122.78}, "sites": [["Rb", "4i", 0.4491, 0, 0.6984], ["Hg", "4i", 0.1963, 0, 0.1013], ["Te", "4i", 0.1787, 0, 0.7218], ["S", "2a", 0, 0, 0]], "relaxed_in": "r²SCAN+rVV10", "starting_structure": "a calculated one from the Alexandria database"}, "ground_state": {"method": "r²SCAN+rVV10", "program": "our DFT code", "energy_above_hull_meV_per_atom": 26, "magnetic_order": "none"}, "notes_on_the_results": {"notes": ["The highest energy at which Rb 4p holds most of the states is −10.33 eV, and the next band begins 3.05 eV above that.", "The rest of the states lies in shells that aren't named, such as most elements' outer s, or in no orbital, as between the atoms. At the conduction-band bottom it is so large that the named shells are a poor description. Most metals' empty p shells aren't projected on, so their neighbours' counts and shares take in part of that weight."]}, "run_times": {"this_property": ["Our DFT code, r²SCAN+rVV10 single point with density of states (7 atoms, 7×7×7 k-mesh, 14×14×14 k-mesh for the density of states): 2.6 min on 16 vCPUs (Intel Xeon)."]}}